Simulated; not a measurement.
{"formula": "Na2SrPuF8", "space_group": "I-4m2", "property": "band gap", "method": {"name": "HSE06, without phonons or spin–orbit coupling", "program": "dft", "known_error": "We have no test on such magnets, and in our tests on four magnetic dioxides of actinides HSE06 missed the measured gap by 0.3 eV on average."}, "notes": ["The least direct gap is taken within one spin.", "Spin–orbit coupling, which is left out, splits a partly filled f shell, and may change this gap markedly.", "Coordinates of k are in the reciprocal axes of the conventional cell.", "The remaining notes are on the crystal's structure and ground state.", "A partly filled 5f shell has several states in r²SCAN, and a calculation can end in one that is up to 0.1 eV per atom above the lowest, with another gap and another ranking of the magnetic orders.", "r²SCAN puts the filled 5f levels of plutonium too high and the empty ones too low, so the real gap may be much wider than r²SCAN's, as it was by 1.5 to 2 eV in our tests of three dioxides.", "r²SCAN can choose the wrong magnetic order, or give one to a crystal that really has none."], "caution": "The crystal's structure or ground state is in some doubt; see the notes after the results.", "structure": {"cell": {"a": 5.524, "c": 11.214}, "sites": [["Na", "2a", 0, 0, 0], ["Na", "2c", 0, 0.5, 0.25], ["Sr", "2b", 0, 0, 0.5], ["Pu", "2d", 0, 0.5, 0.75], ["F", "16j", 0.2342, 0.2625, 0.868]], "relaxed_in": "r²SCAN", "starting_structure": "a calculated one from the Alexandria database"}, "values": {"band_gap_eV": 3.91, "gap_type": "indirect", "valence_top_at": "zone-boundary point k = (0.5, 0.5, 0)", "conduction_bottom_at": "zone-boundary point k = (0.5, 0, 0.5)", "least_direct_gap_eV": 3.95, "least_direct_gap_at": "zone-boundary point k = (0.5, 0.5, 0)", "band_gap_with_spin_orbit_eV": null}, "ground_state": {"method": "r²SCAN", "program": "dft", "energy_above_hull_meV_per_atom": 1, "band_gap_eV": 1.79, "band_gap_with_spin_orbit_eV": 1.71, "magnetic_order": "ferromagnetic", "kind_of_order_is_decided_in_this_method": false}, "notes_on_the_results": {"notes": ["Both edges belong to the majority spin.", "HSE06 with spin–orbit coupling isn't set up here for magnets. The change that the coupling makes in r²SCAN would leave a gap of 3.83 eV, but what it does to this partly filled shell there needn't hold in HSE06.", "The remaining notes are on the crystal's structure and ground state.", "The ground state's moments on plutonium are the spins alone, without the orbital moments that spin–orbit coupling brings. The real moments on plutonium, and their order, may be quite different, or they may vanish.", "The magnetic order is undecided, since the lowest states are too close to rank with confidence.", "A distortion to a lower symmetry shifts atoms by up to 0.03 Å, which is averaged out in the structure that is given."]}, "run_times": {"this_property": ["HSE06 single point with band energies, 2 runs (12 atoms, 45 k-points, bands at 6 k-points, spin-polarised): 4.1 to 4.6 min each on 16 vCPUs (Intel Xeon).", "PBEsol+U single point, 2 runs (12 atoms, 16 k-points, spin-polarised): 12 to 55 s each on 4 vCPUs (Intel Xeon).", "PBEsol+U search for the lowest filling of the orbitals (12 atoms, 16 k-points, spin-polarised, light settings): 75 s on 4 vCPUs (Intel Xeon).", "Together these used 2.5 vCPU-hours."]}}